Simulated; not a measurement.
{"formula": "Sc2MgRh4In", "space_group": "P4/mmm", "property": "optical response and colour of a metal", "method": {"name": "r²SCAN", "program": "dft", "known_error": "In our tests on 21 metals, its reflectance near 633 nm missed the measured one by 4 percentage points in the median, but by 19 to 28 in copper, TiN and AuAl₂, and in an earlier test by 38 in VN."}, "notes": ["The spectrum is that of independent particles, without local fields or spin–orbit coupling. The free electrons' damping isn't calculated, but taken as 0.1 eV. The transitions between bands are smeared by 0.1 eV, and their lifetimes, which would smooth peaks and dips, are left out.", "A reflectance is a flat surface's at normal incidence, and the colour is that of its mirror reflection in daylight. They and ε are means over polarisations. The film is free-standing and has that mean ε, and the sunlight is AM1.5G. The sphere is far smaller than the wavelength, and a value for a range is a mean over photon energy.", "The lowest plasmon is taken as the first energy at which ε₁ rises through zero with an ε₂ under 2, or under 5 if that zero is sharp. The strongest peak of energy loss can lie far higher. Over 8 eV ε₁ often grazes zero, so the plasmon can be many eV wide, and another zero could have counted. Its energy hasn't been tested against measurement."], "structure": {"cell": {"a": 4.487, "c": 6.353}, "sites": [["Sc", "1a", 0, 0, 0], ["Sc", "1d", 0.5, 0.5, 0.5], ["Mg", "1b", 0, 0, 0.5], ["Rh", "4i", 0, 0.5, 0.2536], ["In", "1c", 0.5, 0.5, 0]], "relaxed_in": "r²SCAN", "starting_structure": "a calculated one from the Open Quantum Materials Database"}, "values": {"unscreened_plasma_energy_of_free_electrons_eV": 4.34, "polarisation_of_plasmon_and_onset": "none, as they are those of the mean ε", "lowest_plasmon_eV": 12.28, "interband_onset_eV": null, "reflectance_percent": {"450 nm": 41, "550 nm": 43, "633 nm": 59, "650 nm": 60}, "permittivity_at_633_nm": {"ε1": -6.3, "ε2": 14}, "interband_ε2": {"0.5 eV": 63, "0.75 eV": 44, "1 eV": 39, "1.25 eV": 35, "1.5 eV": 26, "2 eV": 13, "3 eV": 9.4, "5 eV": 10}, "plasmonic_quality_−ε1/ε2_at_633_nm": 0.46, "colour_CIELAB": {"L*": 74, "a*": 7, "b*": 6, "C*": 9}, "sunlight_absorbed_by_an_opaque_piece_percent": 42, "daylight_through_a_10_nm_film_percent": 36, "width_of_hyperbolic_range_eV": 0.0, "absorption_of_a_small_sphere_in_water_um2_per_um3": {"400 to 700 nm": 20, "700 to 1350 nm": 4.9}, "mean_interband_ε2_from_800_to_2500_nm": 40}, "ground_state": {"method": "r²SCAN", "program": "dft", "energy_above_hull_meV_per_atom": 0, "magnetic_order": "none"}, "notes_on_the_results": {"notes": ["The free electrons' plasma energy is 4.34 eV (4.3 across c and 4.4 along c). The mean ε₁ first rises through zero at 2.22 eV, but with an ε₂ of 11 that is too damped to count as a plasmon. The lowest zero that is sharp, or has little loss, is the plasmon at 12.28 eV.", "Up to 8 eV, the mean ε₂ of the transitions between bands has local peaks of 63 at 0.6 eV and 15 at 3.8 eV. It is already over 1 at 0.3 eV, the lowest energy that is looked at, so no onset is given. A clear window, in which it stays under 1 just above the plasmon, is looked for only where the plasmon lies under 5 eV.", "Between 0.5 and 5 eV, a small sphere of it in water absorbs with its most prominent peak at 2.97 eV, where its cross-section for each volume is 25 μm² per μm³ and ε is 1.7 + 9.5i for the polarisation that absorbs most. By 5 eV that cross-section has risen further, to 51. The sphere's plasmon needs ε₁ near −3.5 and a small ε₂.", "From 2.17 eV to 2.51 eV, ε₁ is negative for one polarisation and positive for another, and that is the widest of several such stretches. But to count as hyperbolic it has to be larger in size than ε₂ in both, and no such range is 0.05 eV wide. Within that stretch it comes nearest at 2.20 eV, where ε is −1.4 + 11i across c and 1.2 + 9.4i along c."]}, "run_times": {"this_property": ["r²SCAN single point with independent-particle optics (8 atoms, 490 k-points, 69 empty bands): 25 min on 4 vCPUs (AMD EPYC)."]}}